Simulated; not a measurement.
{"formula": "MgMnGa4Se8", "space_group": "P-4", "property": "magnetic ground state among collinear orders", "method": {"name": "r²SCAN+rVV10", "program": "dft", "known_error": "On insulators without a U in our tests, it told rightly whether a magnet has a net moment or is an antiferromagnet in 124 of 135, missed measured ordered moments by 0.4 μB on average, and gave an order to 9 of 22 that really have none. Its competing phases and elements may have used one too. Put on one zero, their energies agreed within 0.13 meV per atom in nine of ten, but about one magnetic run in fifty ended in another state."}, "notes": ["The moments are spins alone, and a site's is that within a sphere whose radius is about 0.4 of its atom's shortest bond.", "Without a U, the gap in r²SCAN+rVV10 of a compound with moments on an open d shell can be several times too narrow."], "caution": "Some of these results are doubtful; see the notes after them.", "structure": {"cell": {"a": 5.685, "c": 10.767}, "sites": [["Mg", "1a", 0, 0, 0], ["Mn", "1d", 0.5, 0.5, 0.5], ["Ga", "1b", 0, 0, 0.5], ["Ga", "1c", 0.5, 0.5, 0], ["Ga", "2g", 0, 0.5, 0.2508], ["Se", "4h", 0.2327, 0.2484, 0.634], ["Se", "4h", 0.2537, 0.73, 0.8636]], "relaxed_in": "r²SCAN+rVV10", "starting_structure": "a calculated one, made by putting other elements into a structure from the Materials Project or the Crystallography Open Database and relaxing it with the learned potential PET-OMat"}, "values": {"magnetic_order": "antiferromagnetic", "kind_of_order_is_decided_in_this_method": true, "net_moment_μB_per_formula_unit": 0.0, "site_moments_μB": {"Mn": [4.28, -4.28]}, "list_of_orders": [{"order": "the ground state's order (spins opposed in half of the Mn–Mn pairs at 5.68 Å and all at 10.77 Å)", "energy_meV_per_magnetic_atom": -6.6}, {"order": "spins opposed in half of the Mn–Mn pairs at 5.68 Å and none at 10.77 Å", "energy_meV_per_magnetic_atom": -6.4}, {"order": "spins opposed in all of the Mn–Mn pairs at 5.68 Å and all at 10.77 Å", "energy_meV_per_magnetic_atom": -2.3}, {"order": "spins opposed in all of the Mn–Mn pairs at 5.68 Å and none at 10.77 Å", "energy_meV_per_magnetic_atom": -2.0}, {"order": "parallel spins", "energy_meV_per_magnetic_atom": 0}]}, "ground_state": {"method": "r²SCAN+rVV10", "program": "dft", "energy_above_hull_meV_per_atom": 0}, "notes_on_the_results": {"notes": ["By their coarse meshes of k-points, the list's energies can be several meV off.", "Spins are opposed in half of the Mn–Mn pairs at 5.68 Å and in all at 8.04 Å. The spins form alternating (101) layers, 5.0 Å apart.", "This is the lowest state found from six collinear starts. The list's distances and energies, per Mn, are from rougher runs with fewer k-points, on the structure relaxed from parallel spins. With the full k-points, and relaxed only where that promised a gain, this state lies 6.4 meV per Mn below parallel spins. Relaxing this order promised next to no gain, so its structure is the one to which the parallel start relaxed. The list leaves out further states, from −0.1 up."]}}